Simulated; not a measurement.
{"step": "cyclo[C(CH3)(Si)CHCHCHCH]* → (MeCp)* + Si*", "abbreviations": {"MeCp": "methylcyclopentadienyl, C6H7"}, "face": "HfSi(210)", "about": "Part of a network of reactions for the thermal atomic layer deposition of HfSi on itself. The slab was cut from the crystal at rev-vdW-DF2's lattice (a = 6.878, b = 3.778, c = 5.234 Å), and is 6.0 Å thick, with its lowest 42% of atoms held and Si outermost. In rev-vdW-DF2 it had the lowest surface energy of 39 endings of 9 low-index faces that aren't polar, each in its smallest cell, at chemical potentials midway between those of the film's equilibria with its two neighbouring solids. In rev-vdW-DF2's tests of this slab with Cl, CO and an adatom, a finer k-mesh than the energies' moved an energy of adsorption by up to 0.004 eV (0.2%), a wider cell (where the site was the same) by 0.009 eV (0.5%), and more held layers by 0.07 eV (4.1%), where the percentages are of those energies' mean size.", "method": "Plane-wave PAW DFT in our DFT code. rev-vdW-DF2 made the structures and vibrations, from starts that learned potentials proposed, and r²SCAN+rVV10, optB88-vdW and RPBE are single points on those structures. optB88-vdW is close kin to rev-vdW-DF2, so their agreement shows little, and RPBE has no dispersion, so it binds large fragments too weakly. A star marks what is adsorbed. Each fragment is alone in its cell on a clean face, where a film that grows is crowded and rough. Energies are electronic, with no zero-point energy unless they say so. The slab is Hf24Si24, with its lowest 20 atoms held, in a cell of 1.07 nm² by 25 Å, with a dipole correction. Its k-mesh is 2×2 shifted for structures and 3×3 for energies, which are extrapolated from a Gaussian smearing of 0.2 eV. Each energy had a search for lower electronic states. rev-vdW-DF2's also tested for a magnet, and the other methods have spin only where it found one. Wavenumbers are with the slab held still, so by the reduced mass the stretch of a bond to one of its atoms is too low, by up to about half where that atom is much the lighter. Reactants and products are each at their lowest found, and apart, from runs that aren't among those timed here. Atoms count as bonded within 1.22 times the sum of their covalent radii plus 0.1 Å, and hollows of different stacking aren't told apart.", "search": "The learned potential PET-MAD began 18 scans and 40 guesses with the bonds half made, and refined the lowest, which it also tried at 24 other places. Another learned potential climbed from 32 copies of the lowest tops. DFT tried 3 of the lowest paths, and a lower one may exist. Moves between sites and conformers are taken to be faster than the step. One calculator jumped between all these structures, which is the likely cause of any warning on its trajectory's energy.", "known_errors": ["Against 15 barriers of small molecules on Ru, Rh, Ir and NiAl, derived from measurements (three are those of functionals that match molecular beams, one of them RPBE), the mean absolute error was 0.41 eV (46% of the mean size) in rev-vdW-DF2, 0.50 (55%) in r²SCAN+rVV10, 0.35 (39%) in optB88-vdW and 0.16 (18%) in RPBE. On average rev-vdW-DF2 put the 7 from the gas 0.56 eV (77%) too low, the 5 splittings on the surface 0.29 eV (31%) too low and the 3 recombinations 0.28 eV (22%) too high. In rev-vdW-DF2, 29 differences between them of over 0.2 eV (0.87 on average) were 58% off, and 86% had the right sign. So rev-vdW-DF2 missed our pass mark (0.2 eV and 25%, with differences under 50% off and 85% right in sign). RPBE met it. Trends between faces are barely tested. No measured case had a halogen, a precursor or a large ligand, or was on Mo or a silicide.", "A random 162 steps were searched again on PET-MAD alone, about three times as hard and from another seed. In rev-vdW-DF2 its top was over 0.1 eV lower (about 14% of a typical barrier) in 24, and that much higher in 11. Only 10 of the lower ones were converged saddles that lead to the products, and those were at most 0.5 eV lower.", "As a test of the program alone, VASP made r²SCAN+rVV10 single points on the same structures for 1099 steps of smaller fragments without spin. Its barriers differed from our DFT code's by a mean 0.004 eV (0.6% of their mean size), and by at most 0.03."], "outcome": "The top is a saddle that was converged on DFT's forces, with a negative curvature along its mode. DFT relaxations from its two sides gave the structures before and after it. Those could stop at 0.05 eV/Å, so either may be a shelf and no true minimum.", "top_above_the_reactants_eV": {"rev-vdW-DF2": 0.26, "r²SCAN+rVV10": 0.27, "optB88-vdW": 0.27, "RPBE": 0.16, "range": "0.11 eV, 46% of their mean size (0.01 eV without RPBE)"}, "reaction_energy_eV": {"rev-vdW-DF2": -0.95, "r²SCAN+rVV10": -0.99, "optB88-vdW": -0.97, "RPBE": -0.86, "range": "0.13 eV, 14% of their mean size (0.04 eV without RPBE)", "signs": "agree"}, "rates": {"about": "By transition-state theory, at kT/h over the highest in free energy of the top and the two sides, with no tunnelling, diffusion or count of equivalent paths. Where two fragments meet, a constant is per site, and is to be multiplied by both coverages. The adsorbate's atoms vibrate harmonically on a rigid slab, with imaginary modes and those under 50 cm⁻¹ raised to that, which understates the entropy of what is loosely bound.", "°C": [200, 300, 400], "forward": {"rev-vdW-DF2_zero_point_change_to_the_top_eV": -0.03, "rev-vdW-DF2_prefactor_over_the_top_at_300_°C_per_s": "8.4e+12", "log10_rate_constant_per_s": {"rev-vdW-DF2": [10.3, 10.8, 11.2], "r²SCAN+rVV10": [10.2, 10.7, 11.1], "optB88-vdW": [10.3, 10.8, 11.1], "RPBE": [11.5, 11.8, 12.0], "range": [1.3, 1.1, 0.9], "range_without_RPBE": [0.1, 0.1, 0.1]}}, "backward": {"rev-vdW-DF2_zero_point_change_to_the_top_eV": -0.05, "rev-vdW-DF2_prefactor_over_the_top_at_300_°C_per_s": "8.8e+12", "log10_rate_constant_per_s": {"rev-vdW-DF2": [0.5, 2.7, 4.3], "r²SCAN+rVV10": [0.0, 2.3, 3.9], "optB88-vdW": [0.3, 2.5, 4.1], "RPBE": [2.6, 4.5, 5.8], "range": [2.6, 2.2, 1.9], "range_without_RPBE": [0.5, 0.4, 0.4]}}}, "in_rev-vdW-DF2": {"apart": {"cyclo[C(CH3)(Si)CHCHCHCH]*": "Si to 3 Hf and 1 Si; C to 1 Hf (×2)", "(MeCp)*": "C to 1 Hf (×5)", "Si*": "Si to 3 Hf and 2 Si"}, "along_the_path": {"before": {"eV_against_the_top_on_the_structures_mesh": -0.04, "parting_C5–Si6_Å": 2.09, "bonded": "Si to 3 Hf and 2 Si; C to 1 Hf (×2)"}, "top": {"eV_against_the_top_on_the_structures_mesh": 0.0, "parting_C5–Si6_Å": 2.44, "bonded": "Si to 4 Hf and 2 Si; C to 1 Hf"}, "after": {"eV_against_the_top_on_the_structures_mesh": -0.07, "parting_C5–Si6_Å": 3.06, "bonded": "Si to 3 Hf and 2 Si; C to 1 Hf"}}, "at_the_top": {"bonds_to_the_slab_Å": {"Si6–Si(s)": [2.32, 2.56], "Si6–Hf(s)": [2.82, 3.12, 3.28, 3.32], "C11–Hf(s)": [2.55]}, "own_bonds_Å": {"C1–C5": 1.5, "C5–C7": 1.42, "C7–C9": 1.4, "C9–C11": 1.44, "C5–C13": 1.45, "C11–C13": 1.41}, "bader_charge_e": -0.53, "bader_charges_e": {"C1": 0.04, "C5": -0.13, "Si6": -0.13, "C7": -0.05, "C9": -0.06, "C11": -0.24, "C13": -0.13}, "work_function_eV": {"clean": 4.4, "with_it": 4.07}, "d_band_centre_of_the_bonded_atoms_when_clean_eV": 1.42, "largest_move_of_a_slab_atom_Å": 0.51, "wavenumbers_cm-1": "37i 50 63 89 116 157 179 198 215 224 321 329 545 573 620 670 743 800 819 861 899 960 998 1017 1023 1047 1210 1233 1304 1347 1365 1410 1429 1439 1448 2930 2986 3013 3051 3098 3119 3121", "structure_Å": "C1 0.00 0.00 4.15; H2 -1.08 0.20 4.22; H3 0.50 0.91 3.80; H4 0.36 -0.21 5.18; C5 0.29 -1.18 3.26; Si6 -0.21 -0.15 1.11; C7 -0.43 -2.40 3.24; H8 -1.44 -2.54 3.62; C9 0.34 -3.38 2.61; H10 0.07 -4.42 2.46; C11 1.60 -2.79 2.23; H12 2.50 -3.35 1.97; C13 1.57 -1.44 2.64; H14 2.41 -0.75 2.63; Si(s) -0.17 -0.27 -1.20; Hf(s) -2.84 -0.18 -0.85; Hf(s) 2.24 0.96 -0.84; Hf(s) -0.70 2.23 -0.32; Hf(s) 1.62 -2.26 -0.27; Si(s) -1.14 -2.29 0.06"}}, "run_times": ["a search for a fragment's poses with the learned potential PET-MAD (62 atoms): 460 s on 16 vCPUs (AMD EPYC).", "a search for a step's saddles with the learned potential PET-MAD (62 atoms): 597 s on 16 vCPUs (Intel Xeon).", "rev-vdW-DF2 search for a saddle and its ends in our DFT code, with the learned potential PET-MAD choosing the steps, 2 runs (62 atoms): 140 to 1,429 s each on 16 vCPUs (AMD EPYC, Intel Xeon).", "rev-vdW-DF2 relaxation of a slab in our DFT code (48 atoms): 69 s on 16 vCPUs (Intel Xeon).", "rev-vdW-DF2 single point on a slab in our DFT code, with a search for lower electronic states, 3 runs (48 to 62 atoms): 46 to 285 s each on 16 vCPUs (AMD EPYC, Intel Xeon).", "r²SCAN+rVV10 single point on a slab in our DFT code, with a search for lower electronic states, 2 runs (48 to 62 atoms): 94 to 235 s each on 16 vCPUs (AMD EPYC, Intel Xeon).", "optB88-vdW single point on a slab in our DFT code, with a search for lower electronic states, 2 runs (48 to 62 atoms): 55 to 135 s each on 16 vCPUs (Intel Xeon).", "RPBE single point on a slab in our DFT code, with a search for lower electronic states, 2 runs (48 to 62 atoms): 33 to 85 s each on 16 vCPUs (AMD EPYC, Intel Xeon).", "searches for saddles and their ends with a learned potential, and not DFT (62 atoms): 32 s on one shared H100.", "rev-vdW-DF2 force constants of an adsorbate by finite differences in our DFT code, 3 runs (62 atoms): 368 to 430 s each on 16 vCPUs (AMD EPYC)."]}